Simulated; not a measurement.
{"formula": "Mn5(SO4)(OH)8", "space_group": "P-1", "property": "orbital make-up of the electronic states", "method": {"name": "r²SCAN+U (U = 1.7 eV on Mn), with Löwdin's projections of the states", "program": "our DFT code", "known_error": "In our tests on eleven compounds of Cr to Ni, VASP's U, which acts on other orbitals than our DFT code's, gave the d states 1 to 9 points more of the valence edge, in one made the lowest empty state another band's, and moved the d states' centre up by up to 0.4 eV and the anion's p down by up to 0.6 in the five where those were compared, while another choice of orbitals often changes a share by 10 to 60% of itself."}, "notes": ["Our DFT code projects the states on free atoms' orbitals, made orthogonal by Löwdin's method, and our own script averages over energy, so counts and shares are approximate.", "A shell's centre is the mean energy of the middle 80% of its filled states, over all its element's atoms, and its marks are the means around their 10% and 90% points. Its count includes its share of the bonds, so a formally empty shell has one too.", "What a shell has below the lowest energy that is counted, as in the 2s bands of N, O and F, is left out, so its count can be short.", "Energies are from the valence-band top, and states are counted down to −12 eV. A shell may have gaps between its marks, so its centre is a mean and needn't be a level. Weight in a distant band can pull a mark far out, and the centre too.", "The U lowers the filled states of the shell that it acts on and raises the empty ones, so these figures depend on its size.", "The shares of the highest filled and the lowest empty state are means over any states that are degenerate with them. Those within 0.3 eV can differ, since a flatter band nearby can outweigh that state.", "The remaining notes are on the crystal's structure and ground state.", "In our tests on oxides of divalent Mn or Ni, the gap in r²SCAN with a U was mostly too narrow, by up to 1.8 eV.", "r²SCAN+U can choose the wrong magnetic order, or give one to a crystal that really has none."], "caution": "Some of these results are doubtful; see the notes after them.", "values": {"filled_shells": {"Mn 3d": {"electrons_per_atom": 5.2, "centre_eV": -2.57, "lower_mark_eV": -5.1, "upper_mark_eV": -0.6}, "H 1s": {"electrons_per_atom": 0.3, "centre_eV": -7.29, "lower_mark_eV": -8.2, "upper_mark_eV": -5.5}, "S 3p": {"electrons_per_atom": 1.2, "centre_eV": -8.2, "lower_mark_eV": -8.8, "upper_mark_eV": -5.6}, "O 2p": {"electrons_per_atom": 5.1, "centre_eV": -4.75, "lower_mark_eV": -7.9, "upper_mark_eV": -2.1}}, "shares_within_0.3_eV_of_the_valence_band_top_percent": {"Mn 3d": 55, "O 2p": 41, "the rest": 3}, "shares_within_0.3_eV_of_the_conduction_band_bottom_percent": {"H 1s": 24, "O 2p": 4, "Mn 3d": 1, "the rest": 71}, "shares_of_the_highest_filled_state_percent": {"Mn 3d": 54, "O 2p": 44, "the rest": 3}, "shares_of_the_lowest_empty_state_percent": {"H 1s": 23, "O 2p": 2, "Mn 3d": 1, "the rest": 73}}, "structure": {"cell": {"a": 7.588, "b": 8.543, "c": 8.516, "alpha": 98.41, "beta": 102.28, "gamma": 100.97}, "sites": [["Mn", "2i", 0.0176, 0.1818, 0.064], ["Mn", "2i", 0.0151, 0.5859, 0.19], ["Mn", "2i", 0.0115, 0.3067, 0.4471], ["Mn", "2i", 0.3204, 1.007, 0.3629], ["Mn", "2i", 0.2987, 0.111, 0.7509], ["H", "2i", 0.0448, 0.9399, 0.4513], ["H", "2i", 0.2728, 0.5752, 0.4859], ["H", "2i", 0.2764, 0.4482, 0.0834], ["H", "2i", 0.2763, 0.7808, 0.1227], ["H", "2i", 0.2797, 0.0409, 0.0171], ["H", "2i", 0.2883, 0.2853, 0.3115], ["H", "2i", 0.2849, 0.4015, 0.7133], ["H", "2i", 0.4465, 0.7424, 0.3884], ["S", "2i", 0.3988, 0.7332, 0.8407], ["O", "2i", 0.1447, 0.548, 0.4257], ["O", "2i", 0.1429, 0.4264, 0.057], ["O", "2i", 0.1485, 0.9232, 0.5297], ["O", "2i", 0.1734, 0.8109, 0.1617], ["O", "2i", 0.1711, 0.0432, 0.9342], ["O", "2i", 0.1837, 0.1978, 0.3065], ["O", "2i", 0.1778, 0.3115, 0.6941], ["O", "2i", 0.1898, 0.6929, 0.7969], ["O", "2i", 0.4629, 0.7371, 0.0182], ["O", "2i", 0.4674, 0.8957, 0.8028], ["O", "2i", 0.463, 0.6085, 0.743], ["O", "2i", 0.4859, 0.1475, 0.5997]], "relaxed_in": "r²SCAN+U (U = 1.7 eV on Mn)", "starting_structure": "a calculated one from the Materials Project"}, "ground_state": {"method": "r²SCAN+U", "program": "our DFT code", "energy_above_hull_meV_per_atom": 3, "magnetic_order": "antiferromagnetic"}, "notes_on_the_results": {"notes": ["The rest of the states lies in shells that aren't named, such as most elements' outer s, or in no orbital, as between the atoms. At the conduction-band bottom it is so large that the named shells are a poor description. Most metals' empty p shells aren't projected on, so their neighbours' counts and shares take in part of that weight."]}, "run_times": {"this_property": ["Our DFT code, r²SCAN+U single point with density of states (104 atoms, 3×3×3 k-mesh, 210-point k-mesh for the density of states, spin-polarised): 19 min on 16 vCPUs (AMD EPYC)."]}}